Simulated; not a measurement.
{"material": "amorphous Si₀.₆Ga₀.₄O₁.₈ on Si", "family": "amorphous insulators on silicon, germanium and other cubic channels", "design": {"channel": "Si", "host": "Si", "guest": "Ga", "share": 0.4, "nitrogen": 0}, "what": "one cell of amorphous Si₀.₆Ga₀.₄O₁.₈", "formula": "Ga16O72Si24", "method": "Quenched from the melt with the learned potential PET-MAD, which also gave the vibrations, and relaxed with its cell in r²SCAN (our DFT code). The gap with vibrations is from one snapshot, so its difference from the gap at rest is noisy. A gap is at Γ. It passes over one filled level for every 20 anions, and up to as many empty ones that are spread over fewer than ten atoms. The optical permittivity is from r²SCAN in VASP.", "check_against_measurements": {"summary": "This method failed its check, against internal photoemission from one group on 12 channels and photoemission from seven groups on silicon. Between channels, a change in the insulator's conduction edge over the channel's valence edge was 0.68 eV off (root mean square), where 0.5 was allowed and predicting no change gives 0.70. A change of insulator was 0.69 eV off for electrons, against 0.64, and 0.87 for holes, against 0.92. Without silica, both were about twice as far off as predicting no change. Against internal photoemission, the conduction edges of insulators other than silica lay 0.5 eV too low on silicon, on average, and 0.5 eV too high on germanium. Barriers for holes were 0.7 eV too high on average, and Al₂O₃'s and HfO₂'s on silicon 0.9 to 2.3 eV too high. Nine of the alloy channels weren't compared, SiGe among them. The channel's gap, which the barrier for electrons subtracts, is unchecked, as are the density, the permittivity and the bonds.", "properties": {}}, "caveats": ["By our own rule, a cell is partly crystallised if its cations' strongest Bragg peak is over half a perfect crystal's. Glassy ones have 0.15 to 0.4 of it, and some lie between.", "The hybrid's gaps of these glasses can miss those of real films by about 2 eV either way. Silica's is 9.9 eV against a measured 8.9 (Afanas'ev and Stesmans, 2000)."], "quench_ps": 13.8, "partly_crystallised": false, "density_g_cm3": 3.043, "optical_permittivity_zz": 2.415, "gap_ev": {"r2scan": 3.941, "hse06": 5.148, "dielectric_dependent_pbe0": 7.648, "dielectric_dependent_pbe0_with_vibrations": 7.222}, "cations": {"Ga": {"anions_around": 4.188, "median_bond_angstrom": 1.869}, "Si": {"anions_around": 4.0, "median_bond_angstrom": 1.621}}, "largest_force_left_ev_angstrom": 0.044, "structure_from_learned_potential": {"lattice_angstrom": [[11.703, 0.0, 0.0], [0.0, 11.703, 0.0], [0.0, 0.0, 11.703]], "sites_fractional": [["O", 0.4839, 0.0809, 0.4086], ["O", 0.2065, 0.3232, 0.3452], ["O", 0.8574, 0.8518, 0.2649], ["O", 0.3078, 0.4391, 0.5121], ["Si", 0.4047, 0.0074, 0.3197], ["Si", 0.7569, 0.0157, 0.5424], ["Ga", 0.3224, 0.5821, 0.5631], ["Si", 0.3222, 0.3895, 0.3848], ["O", 0.7666, 0.6761, 0.152], ["O", 0.8554, 0.1121, 0.5152], ["O", 0.0755, 0.1616, 0.2343], ["Si", 0.1812, 0.2748, 0.8622], ["O", 0.5192, 0.247, 0.5609], ["O", 0.7926, 0.7118, 0.8126], ["O", 0.1366, 0.7434, 0.3644], ["Si", 0.024, 0.3588, 0.6624], ["Ga", 0.6928, 0.5756, 0.392], ["O", 0.0751, 0.3701, 0.1682], ["O", 0.8434, 0.6423, 0.3643], ["Ga", 0.7505, 0.6272, 0.6929], ["O", 0.1216, 0.3439, 0.756], ["Ga", 0.9269, 0.1253, 0.2187], ["O", 0.2539, 0.168, 0.8171], ["Si", 0.6148, 0.4928, 0.8941], ["O", 0.3214, 0.8312, 0.9487], ["O", 0.4967, 0.6507, 0.1916], ["Si", 0.8652, 0.7141, 0.2484], ["O", 0.6055, 0.6478, 0.6533], ["O", 0.5382, 0.6007, 0.8635], ["O", 0.4325, 0.1949, 0.9834], ["O", 0.2624, 0.367, 0.9233], ["O", 0.9934, 0.4604, 0.3536], ["O", 0.0177, 0.255, 0.5726], ["Ga", 0.0829, 0.0746, 0.9973], ["O", 0.9118, 0.5067, 0.912], ["O", 0.0226, 0.7016, 0.7818], ["O", 0.0985, 0.9189, 0.9418], ["O", 0.7968, 0.3028, 0.9108], ["O", 0.036, 0.4776, 0.5895], ["Si", 0.1582, 0.2739, 0.2246], ["Si", 0.5079, 0.1154, 0.8963], ["Si", 0.8413, 0.415, 0.8414], ["O", 0.6413, 0.1353, 0.9214], ["Si", 0.215, 0.7602, 0.4758], ["O", 0.6597, 0.4757, 0.2677], ["O", 0.4148, 0.8713, 0.3313], ["O", 0.6875, 0.5274, 0.0106], ["O", 0.7323, 0.9403, 0.4325], ["Si", 0.8908, 0.9967, 0.7437], ["O", 0.6812, 0.2398, 0.7285], ["Si", 0.2181, 0.8948, 0.0108], ["Ga", 0.1555, 0.705, 0.2198], ["Si", 0.5009, 0.662, 0.7439], ["O", 0.8095, 0.9403, 0.6466], ["O", 0.2388, 0.0304, 0.0436], ["O", 0.1591, 0.8318, 0.1209], ["O", 0.2703, 0.1075, 0.5625], ["Si", 0.3819, 0.5587, 0.1828], ["Ga", 0.9978, 0.8528, 0.0777], ["O", 0.2091, 0.8925, 0.5152], ["Si", 0.5181, 0.2142, 0.4236], ["Si", 0.9162, 0.7601, 0.8451], ["O", 0.3865, 0.6027, 0.6993], ["Ga", 0.0313, 0.6295, 0.6488], ["O", 0.8347, 0.0997, 0.8166], ["O", 0.992, 0.7114, 0.186], ["O", 0.3397, 0.7022, 0.4665], ["Si", 0.5826, 0.1753, 0.6572], ["O", 0.4751, 0.9836, 0.913], ["O", 0.637, 0.8814, 0.2396], ["O", 0.2666, 0.626, 0.1505], ["Si", 0.4017, 0.8849, 0.8453], ["Ga", 0.3104, 0.0848, 0.7057], ["O", 0.4247, 0.2978, 0.3692], ["O", 0.5413, 0.3785, 0.9002], ["Ga", 0.9117, 0.5169, 0.4698], ["O", 0.0801, 0.2158, 0.9416], ["O", 0.8905, 0.4957, 0.1517], ["O", 0.766, 0.4479, 0.4581], ["Si", 0.9589, 0.4101, 0.2302], ["Ga", 0.7368, 0.3454, 0.3307], ["Si", 0.7487, 0.9376, 0.2936], ["Ga", 0.3462, 0.1302, 0.1033], ["Ga", 0.6317, 0.575, 0.1495], ["Ga", 0.5347, 0.7804, 0.3052], ["O", 0.9246, 0.7408, 0.9852], ["O", 0.9174, 0.8977, 0.8319], ["O", 0.0003, 0.0528, 0.6783], ["O", 0.8752, 0.6196, 0.5945], ["Ga", 0.4045, 0.3648, 0.9776], ["O", 0.2699, 0.0372, 0.3495], ["O", 0.4834, 0.1389, 0.7549], ["Si", 0.207, 0.0246, 0.4722], ["O", 0.9013, 0.3703, 0.7266], ["O", 0.4336, 0.4703, 0.0898], ["O", 0.5972, 0.6876, 0.41], ["O", 0.266, 0.2535, 0.1419], ["Ga", 0.8552, 0.5888, 0.0334], ["O", 0.6431, 0.2339, 0.3707], ["O", 0.436, 0.0511, 0.1932], ["O", 0.7929, 0.0624, 0.2529], ["O", 0.9703, 0.0143, 0.0947], ["Si", 0.7404, 0.1945, 0.8461], ["O", 0.3221, 0.9402, 0.75], ["O", 0.1626, 0.6735, 0.5775], ["Si", 0.9887, 0.1214, 0.5564], ["O", 0.3584, 0.4961, 0.3032], ["O", 0.7212, 0.4822, 0.7962], ["O", 0.4836, 0.7932, 0.7864], ["O", 0.0727, 0.0645, 0.4634], ["O", 0.64, 0.066, 0.5964], ["O", 0.8704, 0.2955, 0.2534]]}, "structure_after_r2scan": {"lattice_angstrom": [[11.599, -0.317, 0.572], [-0.317, 11.75, -0.456], [0.572, -0.456, 11.833]], "sites_fractional": [["O", 0.4918, 0.0724, 0.3993], ["O", 0.2004, 0.3293, 0.3743], ["O", 0.8709, 0.8423, 0.2405], ["O", 0.3429, 0.4658, 0.5052], ["Si", 0.4144, 0.0128, 0.3009], ["Si", 0.7709, 0.0029, 0.5571], ["Ga", 0.388, 0.6138, 0.513], ["Si", 0.3289, 0.3868, 0.391], ["O", 0.7719, 0.6496, 0.1485], ["O", 0.8682, 0.1055, 0.531], ["O", 0.0536, 0.172, 0.2831], ["Si", 0.1675, 0.2619, 0.8735], ["O", 0.5327, 0.2341, 0.5614], ["O", 0.7984, 0.723, 0.8202], ["O", 0.1244, 0.7553, 0.3548], ["Si", 0.0398, 0.3589, 0.6774], ["Ga", 0.6588, 0.5773, 0.3952], ["O", 0.087, 0.3651, 0.1904], ["O", 0.8098, 0.6607, 0.3691], ["Ga", 0.7679, 0.6315, 0.6997], ["O", 0.0963, 0.3111, 0.7807], ["Ga", 0.9125, 0.1314, 0.2396], ["O", 0.2331, 0.1455, 0.8282], ["Si", 0.5987, 0.4991, 0.8734], ["O", 0.3129, 0.8276, 0.9407], ["O", 0.4911, 0.6405, 0.1984], ["Si", 0.857, 0.7018, 0.2443], ["O", 0.6386, 0.6638, 0.6408], ["O", 0.528, 0.5971, 0.8293], ["O", 0.4171, 0.203, 0.9814], ["O", 0.2546, 0.3624, 0.9169], ["O", 0.9675, 0.4827, 0.3398], ["O", 0.0371, 0.256, 0.5779], ["Ga", 0.0917, 0.0758, 0.0081], ["O", 0.9101, 0.5261, 0.8994], ["O", 0.029, 0.7192, 0.7774], ["O", 0.0974, 0.9213, 0.9501], ["O", 0.7812, 0.3252, 0.902], ["O", 0.0971, 0.4771, 0.6394], ["Si", 0.1506, 0.2735, 0.2574], ["Si", 0.4981, 0.1231, 0.8908], ["Si", 0.8353, 0.4314, 0.8318], ["O", 0.6292, 0.1505, 0.9168], ["Si", 0.2097, 0.763, 0.4549], ["O", 0.6496, 0.4781, 0.2602], ["O", 0.417, 0.8775, 0.2846], ["O", 0.6562, 0.5323, 0.9908], ["O", 0.7728, 0.9107, 0.4497], ["Si", 0.8921, 0.0051, 0.7582], ["O", 0.692, 0.2278, 0.7189], ["Si", 0.21, 0.8918, 0.0137], ["Ga", 0.1422, 0.7011, 0.211], ["Si", 0.5194, 0.6791, 0.7257], ["O", 0.8054, 0.9451, 0.6684], ["O", 0.2375, 0.0256, 0.0598], ["O", 0.1377, 0.8239, 0.1172], ["O", 0.2822, 0.1034, 0.5716], ["Si", 0.3735, 0.5482, 0.182], ["Ga", 0.9805, 0.8718, 0.0902], ["O", 0.2283, 0.8946, 0.5022], ["Si", 0.5176, 0.2087, 0.4245], ["Si", 0.9221, 0.7751, 0.8524], ["O", 0.4081, 0.6538, 0.6583], ["Ga", 0.0561, 0.6227, 0.6534], ["O", 0.8361, 0.1142, 0.8305], ["O", 0.9834, 0.6652, 0.1828], ["O", 0.3374, 0.7107, 0.4137], ["Si", 0.5889, 0.1652, 0.6513], ["O", 0.4611, 0.9939, 0.914], ["O", 0.6482, 0.8333, 0.2871], ["O", 0.2608, 0.6142, 0.1632], ["Si", 0.4036, 0.885, 0.8413], ["Ga", 0.3059, 0.068, 0.7097], ["O", 0.4183, 0.2842, 0.3866], ["O", 0.5266, 0.3795, 0.8664], ["Ga", 0.8797, 0.5459, 0.4541], ["O", 0.0735, 0.2153, 0.974], ["O", 0.9035, 0.4591, 0.1203], ["O", 0.7366, 0.4629, 0.4513], ["Si", 0.9582, 0.4057, 0.2206], ["Ga", 0.7239, 0.3576, 0.3177], ["Si", 0.757, 0.9156, 0.315], ["Ga", 0.348, 0.1328, 0.1122], ["Ga", 0.6244, 0.5629, 0.1388], ["Ga", 0.4975, 0.7627, 0.3205], ["O", 0.9272, 0.7543, 0.9916], ["O", 0.9188, 0.9136, 0.8437], ["O", 0.0052, 0.0587, 0.685], ["O", 0.8985, 0.6061, 0.5964], ["Ga", 0.3947, 0.3625, 0.963], ["O", 0.2809, 0.0451, 0.3464], ["O", 0.4817, 0.1361, 0.753], ["Si", 0.2208, 0.0254, 0.4731], ["O", 0.9034, 0.3804, 0.717], ["O", 0.4265, 0.4695, 0.0748], ["O", 0.537, 0.6603, 0.4282], ["O", 0.2596, 0.2442, 0.1683], ["Ga", 0.8975, 0.5877, 0.0433], ["O", 0.6383, 0.2373, 0.3536], ["O", 0.4521, 0.0712, 0.1834], ["O", 0.7848, 0.044, 0.2801], ["O", 0.968, 0.029, 0.1116], ["Si", 0.7376, 0.2053, 0.8411], ["O", 0.3342, 0.9276, 0.7439], ["O", 0.1611, 0.6857, 0.5547], ["Si", 0.0012, 0.1221, 0.5666], ["O", 0.361, 0.4715, 0.289], ["O", 0.7228, 0.4918, 0.7828], ["O", 0.5068, 0.8049, 0.7931], ["O", 0.0865, 0.0552, 0.4732], ["O", 0.6418, 0.05, 0.5873], ["O", 0.8624, 0.2939, 0.2503]]}, "run_times": ["r²SCAN and HSE06 on the channel's crystal in our DFT code (8 atoms): 26 s on 16 vCPUs (Intel Xeon).", "melt, quench and vibrations of the glass with PET-MAD, 6 runs (112 atoms): 2,393 to 4,398 s each on 4 vCPUs (AMD EPYC).", "r²SCAN relaxation of the glass in our DFT code, 6 runs (112 atoms): 117 to 2,294 s each on 16 vCPUs (AMD EPYC, Intel Xeon).", "levels of the glass in our DFT code, once with HSE06 and twice with dielectric-dependent PBE0, 6 runs (112 atoms): 257 to 358 s each on 16 vCPUs (AMD EPYC).", "melt and quench of the insulator on the channel with PET-MAD, 10 runs (230 atoms): 650 to 1,259 s each on 16 vCPUs (AMD EPYC, Intel Xeon).", "r²SCAN relaxation of the stack in our DFT code, 10 runs (230 atoms): 175 to 527 s each on 16 vCPUs (AMD EPYC, Intel Xeon)."]}